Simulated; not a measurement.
{"series": "Ni(PF3)4* → Ni(PF3)3* + PF3* on NiSi(111)", "what_changes": "the layer that covers the face", "about": "These values are gathered from the members' own records, and the series may have further members that aren't given here. A pair of members is compared in the methods that have both. The methods disagree on it if two put it in opposite orders, each by more than any stated margin, and it's otherwise too close to tell if one is within that margin. Signs are counted likewise. A percentage is null where the mean size is within the margin. Agreement between methods doesn't show that they're right.", "quantities": [{"quantity": "the top above the free molecule, in eV", "methods_and_checks": ["Plane-wave PAW DFT. rev-vdW-DF2 made the structures and vibrations, from starts that learned potentials proposed, and r²SCAN+rVV10, optB88-vdW and RPBE are single points on those structures. optB88-vdW is close kin to rev-vdW-DF2, so their agreement shows little. RPBE has no dispersion, so it binds large fragments too weakly, to the slab and to each other. A star marks what is adsorbed. Energies are electronic, with no zero-point energy unless they say so. PET-MAD ran with D3 dispersion. A covered cell keeps its whole layer, and no barrier to getting through that is counted. Against 15 barriers of small molecules on Ru, Rh, Ir and NiAl, derived from measurements (three are those of functionals that match molecular beams, one of them RPBE), the mean absolute error was 0.41 eV (46% of the mean size) in rev-vdW-DF2, 0.50 (55%) in r²SCAN+rVV10, 0.35 (39%) in optB88-vdW and 0.16 (18%) in RPBE. On average rev-vdW-DF2 put the 7 from the gas 0.56 eV (77%) too low, the 5 splittings on the surface 0.29 eV (31%) too low and the 3 recombinations 0.28 eV (22%) too high. In rev-vdW-DF2, 29 differences between them of over 0.2 eV (0.87 on average) were 58% off, and 86% had the right sign. So rev-vdW-DF2 missed our pass mark (0.2 eV and 25%, with differences under 50% off and 85% right in sign). RPBE met it. Trends between faces are barely tested. No measured case had a halogen, a precursor or a large ligand, or was on Mo or a silicide. That check is of clean faces. Among spectators only two values were checked, water's binding among O on Ru and CO's barrier to burning among O on Rh (with 0.44 of a layer, against the measured 0.5), and the mean absolute error was 0.18 eV (20% of the mean size) in rev-vdW-DF2, 0.33 (37%) in r²SCAN+rVV10, 0.18 (21%) in optB88-vdW and 0.27 (30%) in RPBE. These are too few for a pass."], "members": [{"member": "none", "rev-vdW-DF2": 0.4, "r²SCAN+rVV10": 0.3, "optB88-vdW": 0.18, "RPBE": 1.81}, {"member": "PF3*, 3 in the cell, or 1.9 a nm²", "note": "Its own record lists doubts.", "rev-vdW-DF2": 0.37, "optB88-vdW": 0.06, "RPBE": 2.38}, {"member": "H*, 4 in the cell, or 2.6 a nm²", "note": "Its own record lists doubts.", "rev-vdW-DF2": 0.7, "r²SCAN+rVV10": 0.86, "optB88-vdW": 0.4, "RPBE": 1.63}, {"member": "N(CH3)2*, 4 in the cell, or 2.6 a nm²", "note": "In DFT a rough band between a minimum of the reactants and one of the products showed no saddle above both, so the top is the highest minimum on it. Its own record lists doubts.", "rev-vdW-DF2": 0.6, "r²SCAN+rVV10": 0.75, "optB88-vdW": 0.23, "RPBE": 1.94}, {"member": "Si*, 4 in the cell, or 2.6 a nm²", "note": "Its own record lists doubts.", "rev-vdW-DF2": 0.44, "r²SCAN+rVV10": 0.54, "optB88-vdW": 0.16, "RPBE": 1.62}, {"member": "CH3*, 6 in the cell, or 3.9 a nm²", "note": "Its own record lists doubts.", "rev-vdW-DF2": 0.88, "r²SCAN+rVV10": 0.81, "optB88-vdW": 0.56, "RPBE": 2.8}, {"member": "I*, 6 in the cell, or 3.9 a nm²", "note": "Its own record lists doubts.", "rev-vdW-DF2": 0.54, "r²SCAN+rVV10": 0.69, "optB88-vdW": 0.22, "RPBE": 1.45}, {"member": "Cl*, 8 in the cell, or 5.2 a nm²", "note": "Its own record lists doubts. ", "r²SCAN+rVV10": 1.28, "optB88-vdW": 0.76, "RPBE": 2.0}, {"member": "Si*, 20 in the cell, or 13.0 a nm²", "note": "Its own record lists doubts.", "r²SCAN+rVV10": 0.23, "optB88-vdW": -0.08, "RPBE": 1.37}]}]}